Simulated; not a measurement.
{"formula": "Dy2Co(SO4)2(TeO3)2", "space_group": "P-1", "property": "Bader charges", "method": {"name": "r²SCAN+U (U = 2.3 eV on Co), with Bader's analysis of the density", "program": "our DFT code", "known_error": "In our tests on ten compounds of lanthanides with 4f in the core, our DFT code's charge on the lanthanide was 0.03 to 0.08 e higher than VASP's, and no other element's differed by more."}, "notes": ["Sites are numbered by element in the order of the structure's list, and are given only where an element's atoms differ by 0.05 e or more.", "A Bader charge is not an oxidation state: in a salt it's usually smaller, and in an alloy it also counts how the atoms share the space.", "Our own script averages the atoms' charges, and gives any maximum of the density on a bond between two like atoms of a non-metal or metalloid to those atoms.", "The values leave out spin–orbit coupling.", "The remaining notes are on the crystal's structure and ground state.", "Dy is calculated as trivalent, with its 4f electrons held in the core, so their moment and levels are left out. Its PAW file is pslibrary's, regenerated with an added f projector that was set by agreement with VASP.", "VASP's runs for spin–orbit coupling didn't start from the ground state's filling of the orbitals, and with a U they may have ended in others.", "In our tests on oxides, the gap in r²SCAN with a U missed measured ones by 0.5 eV on average, and was about as often too wide as too narrow.", "The ground state's values with spin–orbit coupling are our DFT code's without it, plus the changes that VASP finds in r²SCAN+U, since our DFT code can't add it with our PAW files that hold 4f electrons in the core.", "r²SCAN+U can choose the wrong magnetic order, or give one to a crystal that really has none."], "caution": "The crystal's structure or ground state is in some doubt; see the notes after the results.", "structure": {"cell": {"a": 5.258, "b": 7.797, "c": 8.08, "alpha": 64.59, "beta": 72.83, "gamma": 85.89}, "sites": [["Dy", "2i", 0.0795, 0.2512, 0.5183], ["Co", "1a", 0, 0, 0], ["Te", "2i", 0.4845, 0.7262, 0.1619], ["S", "2i", 0.2338, 0.7546, 0.7485], ["O", "2i", 0.0941, 0.5936, 0.7549], ["O", "2i", 0.1305, 0.7746, 0.929], ["O", "2i", 0.1787, 0.9251, 0.5858], ["O", "2i", 0.2494, 0.5603, 0.3967], ["O", "2i", 0.2521, 0.9221, 0.1699], ["O", "2i", 0.2759, 0.1945, 0.7484], ["O", "2i", 0.4777, 0.2703, 0.2874]], "relaxed_in": "r²SCAN+U (U = 2.3 eV on Co)", "starting_structure": "a calculated one from the Materials Project"}, "values": {"mean_charges_e": {"Dy": 2.32, "Co": 1.45, "Te": 2.41, "S": 4.1, "O": -1.36}, "charges_of_unlike_sites_e": {"O1": -1.42, "O2": -1.42, "O3": -1.44, "O4": -1.28, "O5": -1.27, "O6": -1.28, "O7": -1.44}, "mean_basin_volumes_Å3": {"Dy": 13.2, "Co": 8.8, "Te": 19.2, "S": 3.5, "O": 14.6}}, "ground_state": {"method": "r²SCAN+U", "program": "our DFT code", "energy_above_hull_meV_per_atom": 0, "magnetic_order_without_4f_moments": "ferromagnetic", "kind_of_order_is_decided_in_this_method": false}, "notes_on_the_results": {"notes": ["The remaining notes are on the crystal's structure and ground state.", "The magnetic order is undecided, since the lowest states are too close to rank with confidence."]}, "run_times": {"this_property": ["Our DFT code, r²SCAN+U single point with Bader charges (21 atoms, 160 k-points, spin-polarised): 1.7 min on 16 vCPUs (AMD EPYC)."]}}